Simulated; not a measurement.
{"material": "amorphous Ga₅₁Ge₂₉W₂₀ oxide", "nominal_atomic_percent": {"Ga": 17.32, "Ge": 9.85, "O": 66.04, "W": 6.79}, "how_its_cells_were_made": "The learned potential PET-MAD-S 1.6 cooled 6 melts of about 102 atoms (starting temperature 3200 to 3600 K) at 71 to 79 K/ps, with its pressure corrected to DFT's, to 45% of their starting temperature, and then to 300 K in a few ps. VASP, in r²SCAN+rVV10 without spin, then relaxed each glass's atoms and volume at 0 K. Springs kept the hot anions from pairing. So fast a quench leaves more disorder than a real glass has, and the composition may really crystallise or unmix.", "cell": "Number 5 of 6. One cell's values scatter about the glass's.", "atoms_in_the_cell": {"Ga": 18, "Ge": 10, "O": 68, "W": 7}, "structure": {"method": "A learned potential's quench, last relaxed in r²SCAN+rVV10 by our DFT code.", "cubic_cell_side_angstrom": 11.464, "positions_angstrom": {"Ga": [[11.03, 7.67, 5.95], [7.57, 10.16, 9.53], [2.0, 9.24, 1.78], [2.38, 2.42, 6.93], [6.53, 7.1, 10.35], [8.9, 10.86, 3.9], [8.84, 7.72, 4.03], [8.14, 7.06, 7.32], [9.91, 3.12, 11.13], [2.61, 8.0, 4.71], [7.29, 4.62, 9.16], [4.72, 1.01, 0.42], [1.67, 5.24, 3.11], [5.02, 2.63, 9.38], [8.86, 8.04, 0.45], [11.27, 0.06, 10.01], [1.93, 6.54, 7.55], [3.12, 0.56, 8.93]], "Ge": [[2.56, 0.94, 2.63], [11.29, 7.52, 2.49], [0.72, 2.67, 9.45], [10.11, 9.4, 8.23], [3.55, 4.8, 5.63], [7.42, 5.0, 0.57], [9.19, 3.11, 2.16], [3.24, 11.13, 5.48], [0.12, 2.64, 3.94], [10.57, 10.49, 1.44]], "O": [[2.09, 7.49, 9.11], [9.51, 7.67, 8.43], [9.52, 7.42, 2.15], [5.27, 5.08, 5.19], [2.91, 5.64, 11.03], [10.81, 0.29, 7.93], [7.64, 8.59, 10.47], [6.79, 8.15, 6.52], [2.96, 5.89, 4.34], [10.89, 9.77, 9.74], [10.63, 1.92, 9.98], [10.48, 3.84, 1.26], [9.81, 2.6, 3.7], [4.46, 3.34, 11.03], [11.07, 9.25, 6.8], [8.99, 9.89, 0.93], [1.91, 7.96, 3.02], [0.26, 1.72, 5.46], [0.88, 3.06, 7.78], [1.6, 3.16, 10.93], [0.53, 6.05, 1.97], [2.3, 9.76, 5.13], [8.56, 10.17, 8.03], [9.26, 6.94, 5.83], [4.64, 0.87, 10.05], [7.2, 6.73, 3.93], [7.88, 0.11, 10.61], [0.16, 6.19, 8.02], [10.83, 7.93, 4.14], [7.74, 4.19, 2.09], [3.47, 2.42, 8.43], [2.65, 10.86, 1.87], [4.88, 7.91, 10.17], [11.42, 0.06, 0.38], [7.81, 0.31, 2.68], [4.06, 8.3, 7.48], [5.03, 6.1, 2.37], [10.04, 6.85, 10.8], [5.94, 10.03, 8.52], [1.41, 7.26, 5.96], [2.72, 0.52, 6.95], [5.81, 10.97, 0.9], [8.46, 4.25, 10.75], [9.39, 2.6, 7.09], [9.01, 5.15, 8.34], [1.02, 1.76, 2.73], [3.36, 0.82, 4.19], [3.49, 1.83, 1.45], [3.07, 3.17, 5.45], [3.13, 10.17, 9.3], [0.16, 8.97, 1.44], [4.92, 10.59, 5.89], [0.63, 4.25, 4.23], [2.64, 8.64, 0.16], [11.11, 4.38, 9.92], [7.47, 6.76, 0.65], [2.78, 4.27, 2.02], [6.37, 1.94, 0.74], [4.56, 7.96, 4.63], [6.9, 6.41, 8.59], [8.92, 1.84, 0.91], [10.54, 10.99, 3.09], [6.17, 5.21, 10.75], [6.48, 3.17, 8.57], [3.23, 5.34, 7.25], [1.43, 0.94, 9.56], [9.12, 0.3, 5.51], [8.1, 9.32, 4.22]], "W": [[7.39, 0.44, 0.91], [5.46, 9.23, 7.01], [5.46, 6.49, 3.98], [3.23, 8.53, 9.97], [2.96, 4.07, 0.24], [10.24, 1.23, 6.53], [10.35, 5.92, 9.27]]}}, "density": {"method": "The volume that VASP's r²SCAN+rVV10 gave after the learned potential's quench.", "known_error": "It was 4% from the measured density (root mean square) in 45 oxide glasses and dense films.", "g_per_cm3": 4.8}, "thermal_conductivity": {"method": "Calculated by the harmonic theory of Allen and Feldman, in r²SCAN+rVV10 without spin, by our plane-wave PAW DFT code. That relaxed the cell's atoms again at its volume, to 0.003 eV/Å, and found its force constants by perturbation theory, at 500 eV and Γ. They were interpolated to 4×4×4 wavevectors, with the long-ranged forces of the Born charges. A mode's diffusivity sums its couplings to the others by the heat flux, and we gave that sum's delta function a Gaussian's standard deviation of 1 meV, which is four spacings of the lower half of the modes. The modes have Bose–Einstein statistics, and the structure is frozen at every temperature. Anharmonicity, the long free paths of sound waves, any electrons' heat and a film's interfaces are left out.", "known_error": "It usually reads low, and it failed its check on films. For about 55 bulk oxide glasses at room temperature, it gave a median 0.8 of the measured value, and 0.65 to 1.1 for eight in ten. About a quarter of those were measured as diffusivities, which we multiplied by our own heat capacities. For 19 oxide and nitride films the median was 0.8 too, but that range was 0.5 to 1.6, and it predicted the changes between one laboratory's films no better than assuming none. In–Zn and In–Ga–Zn oxides read 0.45 to 0.75, and no oxide of Hf or Zr could be checked. Other temperatures are nearly unchecked, and the cold values can be much lower still, as Si₃N₄'s was at 100 K.", "cautions": ["Some of these results are doubtful; see the notes after them."], "at_300_k_w_per_m_k": 0.526, "along_x_y_and_z_at_300_k_w_per_m_k": [0.506, 0.525, 0.548], "by_temperature_w_per_m_k": {"100 K": 0.327, "150 K": 0.41, "200 K": 0.463, "250 K": 0.499, "300 K": 0.526, "400 K": 0.562, "500 K": 0.584, "600 K": 0.597}, "notes_on_the_results": {"cautions": ["In this cell, some interpolated modes away from Γ are imaginary, and are left out."]}}, "dielectric_response": {"method": "Perturbation theory in r²SCAN+rVV10 by our DFT code, on a shifted 2×2×2 mesh, with the ions' part from the harmonic modes at Γ. One soft mode can dominate that part in a cell.", "known_error": "These weren't themselves checked against measurements. In 356 oxide cells both constants were a median 2% above those of a method in VASP, whose static constant erred by about 25% against measured oxides. That one was 1.6 to 1.8 times too high for five of nine films with much La or Zr, and only 0.4 to 0.6 of the four highest measured constants, those of Nb₂O₅, SrTa₂O₆, LaLuO₃ and a bismuth borate.", "electronic_dielectric_constant": 3.11, "static_dielectric_constant": 13.7, "mean_born_charges_e": {"Ga": 3.04, "Ge": 3.37, "O": -1.77, "W": 4.58}}, "run_times": ["r²SCAN+rVV10 relaxation, perturbation theory with a field and Allen–Feldman sums in our DFT code (103 atoms): 663 s on 16 vCPUs (AMD EPYC)."]}